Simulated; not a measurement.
{"formula": "Cu3AsO4", "space_group": "P-43m", "property": "Seebeck coefficient against doping and temperature", "of": {"carriers": "electrons"}, "method": {"name": "Boltzmann equation at a constant relaxation time, on HSE06's bands with spin–orbit coupling, as our own script fitted them to its levels and r²SCAN's", "program": "The DFT code and BoltzTraP2 26.3.1", "known_error": "In our tests on five undoped semimetals at 300 K, it had the wrong sign in two, and missed the measured coefficients by 8 to 79 μV/K, while it gave another, Fe₂VAl, a false gap of about 1 eV. In later tests with the DFT code on ScAs and WSi₂, whose bands overlap by over 1 eV, it had the right signs, and missed their small coefficients by up to 7 μV/K. Our only test on a doped crystal whose bands overlap by over 0.1 eV in r²SCAN was Cu₃SbSe₄, which is really a semiconductor, and there it missed measured coefficients by up to 370 μV/K."}, "notes": ["BoltzTraP2 interpolated the bands from 54 k-points that symmetry leaves distinct, and misses further points near the edges by about 1 meV.", "The undoped values hang on the gap, and the coefficient above all on the assumption that electrons and holes have the same relaxation time. At 300 K they hold only for a perfect crystal, since a real one's defects can outnumber so few carriers.", "Each mass is that of one parabolic band with as many electrons and the same conductivity or Seebeck coefficient. Those are of the electrons alone, and count the undoped crystal's own among them.", "While one sign of carrier conducts, the coefficient depends on how the relaxation time changes with energy, and not on its length. The second set of values has scattering in proportion to the density of states, which in doped crystals missed measurements by more, nearly always falling short, and sometimes had the wrong sign.", "The highest power factor is sought among the dopings of 10¹⁷ to 10²¹ per cm³ that give the coefficient the carriers' own sign, and leave the Fermi level within 0.5 eV of the gap.", "Doping only moves the Fermi level in the static crystal's bands, which is crude at 10²¹ per cm³. Phonon drag and polarons are left out, and whether the crystal can be so doped or so heated isn't calculated.", "The remaining notes are on the crystal's structure and ground state.", "r²SCAN binds monovalent Cu in oxides too weakly against divalent Cu and the metal, by about 0.1 eV for each Cu atom in our test against measurement. So it makes Cu₂O unstable against CuO and Cu, though the real one is stable.", "r²SCAN puts Cu's and Ag's filled d levels too high, so such a compound's gap is typically 0.8 to 1.5 eV too narrow, and can close."], "caution": "Some of these results are doubtful; see the notes after them.", "structure": {"cell": {"a": 4.577}, "sites": [["Cu", "3c", 0, 0.5, 0.5], ["As", "1a", 0, 0, 0], ["O", "4e", 0.2167, 0.2167, 0.2167]], "relaxed_in": "r²SCAN", "starting_structure": "a calculated one from the Open Quantum Materials Database"}, "values": {"net_doping_per_cm3": [1e+18, 1e+19, 1e+20, 1e+21], "seebeck_coefficient_microvolt_per_K": {"300 K": [-358, -174, -50, null], "600 K": [-248, -237, -96, null], "900 K": [-180, -186, -132, null]}, "seebeck_coefficient_with_scattering_by_density_of_states_microvolt_per_K": {"300 K": [-306, -132, -28, null], "600 K": [-274, -200, -61, null], "900 K": [-192, -179, -90, null]}, "conductivity_over_relaxation_time_1e18_per_ohm_m_s": {"300 K": [0.078, 0.77, 7.0, null], "600 K": [0.35, 0.83, 6.9, null], "900 K": [1.7, 2.0, 6.9, null]}, "undoped_seebeck_coefficient_microvolt_per_K": {"300 K": -450, "600 K": -237, "900 K": -180}, "undoped_seebeck_coefficient_with_scattering_by_density_of_states_microvolt_per_K": {"300 K": -577, "600 K": -285, "900 K": -194}, "undoped_conductivity_over_relaxation_time_1e18_per_ohm_m_s": {"300 K": 0.0036, "600 K": 0.31, "900 K": 1.7}, "undoped_carriers_of_each_sign_per_cm3": {"300 K": 4e+16, "600 K": 3.8e+18, "900 K": 2.2e+19}, "fermi_level_above_the_conduction_band_bottom_eV": {"300 K": [-0.04, 0.03, 0.21, null], "600 K": [-0.06, 0.0, 0.2, null], "900 K": [0.0, 0.02, 0.18, null]}, "conductivity_mass_in_electron_masses": {"300 K": [0.36, 0.37, 0.4, null], "600 K": [0.38, 0.38, 0.41, null], "900 K": [0.4, 0.4, 0.42, null]}, "seebeck_mass_in_electron_masses": {"300 K": [0.35, 0.35, 0.36, null], "600 K": [0.36, 0.36, 0.37, null], "900 K": [0.37, 0.37, 0.38, null]}, "highest_power_factor_over_relaxation_time_1e10_W_per_m_K2_s": {"300 K": 2.4, "600 K": 6.7, "900 K": 12}, "doping_at_that_power_factor_per_cm3": {"300 K": 2e+19, "600 K": 5e+19, "900 K": 1e+20}, "seebeck_coefficient_at_that_power_factor_microvolt_per_K": {"300 K": -132, "600 K": -132, "900 K": -119}, "gap_of_these_bands_eV": 0.36}, "ground_state": {"method": "r²SCAN", "program": "dft", "energy_above_hull_meV_per_atom": 161, "magnetic_order": "none"}, "notes_on_the_results": {"notes": ["The bands are r²SCAN's, corrected by a fit to HSE06's own levels at 52 k-points. Near the edges the fit misses a point that is left out of it by about 17 meV, on average.", "The bands have a gap of 0.36 eV, against an overlap of 0.41 eV in r²SCAN with spin–orbit coupling.", "Within 0.3 eV of their bottom, the conduction bands have minima at Γ (one valley).", "If the real crystal has a gap, even HSE06 may leave it too narrow or closed, since the structure was relaxed without one, which can move the bonds that set it.", "The undoped crystal's own electrons and holes change the coefficient by 10 μV/K or more up to 10¹⁹ per cm³ at 600 K and up to 10¹⁹ at 900 K, and the second set's often at heavier doping and lower temperature too. Those values hang on the gap, and on giving electrons and holes the same relaxation time.", "A null Seebeck coefficient at one doping is where the Fermi level would lie over 0.5 eV beyond the gap, which wasn't calculated."]}, "run_times": {"this_property": ["r²SCAN+SOC single point with band energies, 6 runs (8 atoms, 9×9×9 k-mesh): from 10 s (bands at 4 k-points) to 32 s (bands at 145 k-points) on 16 vCPUs (AMD EPYC), summing to 1.7 min.", "Gaussian-process model of a hybrid's correction to the bands, 4 runs: 1 to 2 s each on 4 vCPUs (Intel Xeon), summing to 7 s.", "HSE06+SOC single point with band energies, 3 runs (8 atoms, 54 k-points, light settings): from 80 s (bands at 13 k-points) to 1.8 min (bands at 18 k-points) on 16 vCPUs (AMD EPYC), summing to 4.6 min.", "BoltzTraP2, band interpolation and Boltzmann transport (8 atoms, 20 bands, 54 irreducible k-points): 8 s on 4 vCPUs (Intel Xeon).", "BoltzTraP2, band interpolation and search for valleys (8 atoms, 20 bands, 54 irreducible k-points): 2 s on 4 vCPUs (Intel Xeon).", "Together these used 1.7 vCPU-hours."]}}